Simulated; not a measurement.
{"formula": "Y2RuPdC", "space_group": "P4/mmm", "property": "plasma frequency and Fermi velocity", "method": {"name": "r²SCAN", "program": "The DFT code and BoltzTraP2 26.3.1", "known_error": "In our tests on 28 metals, its plasma frequencies missed the measured ones by 13% in the median and were mostly too high, most of all in the magnets Fe and FeSn, at 1.7 and 2.6 times the measured."}, "notes": ["BoltzTraP2 interpolated the bands from 210 irreducible k-points. The sums over the Fermi surface are at 300 K, without spin–orbit coupling. The plasma frequency is Drude's, unscreened. All electrons are taken to have one mean free path λ, which isn't calculated. Correlations that make electrons heavier are left out."], "values": {"plasma_frequency_eV": 5.09, "rms_fermi_velocity_1e5_m_per_s": 5.98, "resistivity_times_mean_free_path_1e-16_ohm_m2": 11.8, "lowest_plasma_frequency_eV": 4.09, "highest_plasma_frequency_eV": 6.66, "resistivity_times_mean_free_path_along_best_axis_1e-16_ohm_m2": 7.49, "resistivity_times_mean_free_path_along_worst_axis_1e-16_ohm_m2": 16.6}, "structure": {"cell": {"a": 4.944, "c": 3.829}, "sites": [["Y", "2e", 0, 0.5, 0.5], ["Ru", "1a", 0, 0, 0], ["Pd", "1c", 0.5, 0.5, 0], ["C", "1b", 0, 0, 0.5]], "relaxed_in": "r²SCAN", "starting_structure": "a calculated one from the Alexandria database"}, "ground_state": {"method": "r²SCAN", "program": "dft", "energy_above_hull_meV_per_atom": 42, "magnetic_order": "none"}, "notes_on_the_results": {"notes": ["The plasma frequency is 4.09 eV in the ab plane and 6.66 along c, with a root mean square of 5.09. On their own k-mesh, these sums have 0.52 states per eV and atom at the Fermi level.", "The resistivity times λ is 16.6 × 10⁻¹⁶ Ω m² in the ab plane and 7.49 along c, with a harmonic mean of 11.8."]}, "run_times": {"this_property": ["r²SCAN single point with band energies, 3 runs (5 atoms, 448 k-points): from 10 s (bands at 90 k-points) to 18 s (bands at 320 k-points) on 4 vCPUs (AMD EPYC), summing to 39 s.", "BoltzTraP2, band interpolation and Boltzmann transport, 2 runs (5 atoms): 6 s (4 bands, 90 irreducible k-points) and 7 s (5 bands, 210 irreducible k-points) on 4 vCPUs (Intel Xeon).", "Together these used 3.5 vCPU-minutes."]}}